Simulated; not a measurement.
{"material": "amorphous Sn₄₂Si₂₄Zr₂₀In₁₄ oxide", "family": "amorphous oxide semiconductors", "design": {"base": "Sn", "second": "Zr", "second_percent": 20, "third": "In", "third_percent": 14, "fourth": "Si", "fourth_percent": 24}, "nominal_atomic_percent": {"In": 4.78, "O": 65.87, "Si": 8.19, "Sn": 14.33, "Zr": 6.83}, "method": "The learned potential PET-MAD-S 1.6 cooled 6 melts of about 98 atoms (starting temperature 3400 to 4400 K) at 75 to 96 K/ps, with its pressure corrected to DFT's, to 45% of their starting temperature, and then to 300 K in a few ps. r²SCAN+rVV10 then relaxed each glass's atoms and volume at 0 K. Springs kept the hot anions from pairing. So fast a quench leaves more disorder than a real glass has, and the composition may really crystallise or unmix. VASP then calculated the cells in r²SCAN+rVV10 at one k-point, without spin. A cell counts as relaxed if no force is over 0.15 eV/Å. A learned potential proposes how the ions follow a strain or a field, and directions in which it slides are pinned. That can leave one cell's modulus a fifth too high. The moduli are Voigt's averages, an upper bound. Neighbours are counted within 1.32 times the cation's usual distance to its three nearest anions, and their means are over the cations. The mean bond length averages each kind of bond's median. The formation energy is from the elements' crystals and molecules, whose runs had their own cutoff and k-meshes, with no correction. The electrons' responses are plain r²SCAN's. The spectrum is of independent electrons on a finer mesh, with the empty bands raised by HSE06's shift. Tauc's line is fitted where α is 30,000 to 200,000 per cm, and no gap is given where it ends well below the cells' lowest transitions. The index is at 633 nm, from ε∞ in a finite field, with that spectrum's dispersion.", "check_against_measurements": {"summary": "Against measurements on dense films and bulk glasses of oxides and oxynitrides, this method's mean error, and its root-mean-square error in a change, were: density 1% low and 5% (45 cases); Young's modulus 18% low and 21% (29 cases); index 1% high and 3% (34 cases); dielectric constant κ 3% low and 37% (76 cases); Tauc gap 13% low and 23% (31 cases, and 1 with no value). Over amorphous materials of all sorts, they were 1% high and 2% for 50 bond lengths, and 1% high and 13% for 53 coordination numbers. No formation energy or thermal conductivity was compared.", "properties": {"density": {"bar": "met", "least_change_taken_as_resolved": "12%"}, "Young's modulus": {"bar": "missed, with an error in a change of 21% (23% among films), against a bar of 11% and 64% for predicting no change", "least_change_taken_as_resolved": "26%"}, "refractive index": {"bar": "missed, with an error in a change of 4.1% among films, against a bar of 3.5% and 19% for predicting no change", "least_change_taken_as_resolved": "7%"}, "dielectric constant κ": {"bar": "missed, with an error in a change of 37% (45% among films), against a bar of 15% and 90% for predicting no change", "least_change_taken_as_resolved": "57%"}, "mean bond length": {"bar": "missed, with an error in a change of 2.7% among films, against a bar of 2% and 22% for predicting no change", "least_change_taken_as_resolved": "4%"}, "mean coordination number": {"bar": "missed, with an error in a change of 13% (15% among films), against a bar of 10% and 69% for predicting no change", "least_change_taken_as_resolved": "17%"}}}, "density_g_per_cm3": {"mean": 5.425, "standard_error": 0.087, "cells": 6}, "youngs_modulus_gpa": {"mean": 102.671, "standard_error": 6.923, "cells": 6}, "refractive_index": {"mean": 1.958, "standard_error": 0.013, "cells": 4}, "static_dielectric_constant": {"mean": 13.681, "standard_error": 0.681, "cells": 4}, "tauc_gap_ev": {"mean": 3.49, "standard_error": 0.108, "cells": 4}, "mean_coordination": {"mean": 5.495, "standard_error": 0.05, "cells": 6}, "mean_bond_length_angstrom": {"mean": 2.016, "standard_error": 0.005, "cells": 6}, "formation_energy_ev_per_atom": {"mean": -2.399, "standard_error": 0.01, "cells": 6}, "reuss_lower_bound_on_youngs_modulus_gpa": 87.701, "neighbours": {"In": {"O": {"number": 5.679, "median_distance_angstrom": 2.165}}, "O": {"In": {"number": 0.412, "median_distance_angstrom": 2.165}, "Si": {"number": 0.508, "median_distance_angstrom": 1.634}, "Sn": {"number": 1.244, "median_distance_angstrom": 2.055}, "Zr": {"number": 0.684, "median_distance_angstrom": 2.138}}, "Si": {"O": {"number": 4.083, "median_distance_angstrom": 1.634}}, "Sn": {"O": {"number": 5.714, "median_distance_angstrom": 2.055}}, "Zr": {"O": {"number": 6.6, "median_distance_angstrom": 2.138}}}, "spectrum": {"note": "Near and below the gap it includes the defect states that so fast a quench leaves.", "photon_energy_ev": [2.5, 3.0, 3.5, 4.0, 4.5, 5.0, 5.5, 6.0, 6.5], "epsilon_2": [0.0, 0.0, 0.009, 0.163, 0.426, 0.763, 1.185, 1.515, 2.049]}, "notes_on_the_results": {"remarks": ["HSE06's highest filled and lowest empty levels at Γ, which may be a defect's, lie 3.51, 3.51, 3.26, 3.36 eV apart in the cells. It puts the six levels on each side of the gap 1.14 eV further apart, on average, than r²SCAN does.", "Tauc's line is fitted to the cells' mean r²SCAN spectrum of independent electrons, raised by that much, where α is 30,000 to 200,000 cm⁻¹. α first reaches 10,000 cm⁻¹ at 3.95 eV and 100,000 cm⁻¹ at 5.15 eV.", "The cells' own indices are 1.920, 1.982, 1.965, 1.965, and those cells' mean density is 5.429 g/cm³."]}, "run_times": ["melt and quench on the learned potential PET-MAD-S 1.6 (with VASP's single points, to correct its pressure), 6 runs (97 to 99 atoms): 2,174 to 6,059 s each on 16 vCPUs (AMD EPYC, Intel Xeon).", "r²SCAN+rVV10 relaxation in VASP, 6 runs (97 to 99 atoms): 380 to 1,095 s each on 16 vCPUs (AMD EPYC, Intel Xeon).", "r²SCAN response to a field in VASP, 4 runs (97 to 99 atoms): 1,955 to 5,400 s each on 16 vCPUs (AMD EPYC).", "r²SCAN+rVV10 force constants in VASP, 4 runs (97 to 99 atoms): 862 to 1,157 s each on 16 vCPUs (AMD EPYC, Intel Xeon).", "r²SCAN+rVV10 elastic constants in VASP, 6 runs (97 to 99 atoms): 1,174 to 1,887 s each on 16 vCPUs (AMD EPYC, Intel Xeon).", "HSE06 levels in VASP, 4 runs (97 to 99 atoms): 191 to 296 s each on 16 vCPUs (AMD EPYC).", "r²SCAN optical spectrum in VASP, 4 runs (97 to 99 atoms): 1,433 to 4,493 s each on 16 vCPUs (AMD EPYC, Intel Xeon)."]}